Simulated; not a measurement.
{"series": "Al adatoms at steps of Ru", "what_changes": "the step", "about": "These values are gathered from the members' own records, and the series may have further members that aren't given here. A pair of members is compared in the methods that have both. The methods disagree on it if two put it in opposite orders, each by more than any stated margin, and it's otherwise too close to tell if one is within that margin. Signs are counted likewise. A percentage is null where the mean size is within the margin. Agreement between methods doesn't show that they're right.", "quantities": [{"quantity": "barrier for hopping along the step's foot, in eV", "methods_and_checks": ["Plane-wave PAW in the DFT code. Sites and paths were searched on a learned potential that was corrected to each member's first method, and were converged in every semilocal one, while any hybrid's values are single points. The steps lie only four to six rows apart, and wider terraces weren't tried. That, the slab's thinness and its k-mesh can each move a small value by a large part of itself. A barrier for hopping is the highest saddle on the lowest route that was found from the adatom's lowest site to a copy of it, less that site's energy. Against 5 measured barriers along steps, r²SCAN+rVV10's median error is 35% (0.27 eV), and against 10 measured Ehrlich–Schwoebel barriers it is 0.15 eV (120% of their mean size), with 0.68 eV the worst. PBEsol's are 39% and 136%, and RPBE's 30% and 98%. Always guessing the median measured value would err by 18% and 0.05 eV (44%), so both miss our marks. It was noticed afterwards that one measured descent probably counts from a trap at the step's brink. Counted so, r²SCAN+rVV10's median error falls to 0.10 eV (85%), which still misses. Real steps have kinks, at which descent can be easier."], "members": [{"member": "a B step (with a triangular microfacet) of Ru(0001)", "note": "Its own record lists a doubt.", "PBEsol": 0.319, "r²SCAN+rVV10": 0.296, "RPBE": 0.28}, {"member": "an A step (with a square microfacet) of Ru(0001)", "note": "Its own record lists a doubt.", "PBEsol": 0.658, "r²SCAN+rVV10": 0.681, "RPBE": 0.628}], "agreement": {"margin": 0.02, "all methods": {"on_each_member's_sign": {"agree": 2, "disagree": 0}, "on_each_pair's_order": {"agree": 1, "disagree": 0}}, "r²SCAN+rVV10 against PBEsol": {"on_each_member's_sign": {"agree": 2, "disagree": 0}, "on_each_pair's_order": {"agree": 1, "disagree": 0}, "mean_difference": 0.0, "mean_absolute_difference_as_percent_of_the_mean_size": 4.7, "mean_absolute_difference_in_changes_between_members_as_percent_of_their_mean_size": 13.6}, "RPBE against PBEsol": {"on_each_member's_sign": {"agree": 2, "disagree": 0}, "on_each_pair's_order": {"agree": 1, "disagree": 0}, "mean_difference": -0.0345, "mean_absolute_difference_as_percent_of_the_mean_size": 7.1, "mean_absolute_difference_in_changes_between_members_as_percent_of_their_mean_size": 2.7}}}, {"quantity": "Ehrlich–Schwoebel barrier, by a hop, in eV", "methods_and_checks": ["Plane-wave PAW in the DFT code. Sites and paths were searched on a learned potential that was corrected to each member's first method, and were converged in every semilocal one, while any hybrid's values are single points. The steps lie only four to six rows apart, and wider terraces weren't tried. That, the slab's thinness and its k-mesh can each move a small value by a large part of itself. An Ehrlich–Schwoebel barrier is the descent's saddle less that of the terrace's hop. Against 5 measured barriers along steps, r²SCAN+rVV10's median error is 35% (0.27 eV), and against 10 measured Ehrlich–Schwoebel barriers it is 0.15 eV (120% of their mean size), with 0.68 eV the worst. PBEsol's are 39% and 136%, and RPBE's 30% and 98%. Always guessing the median measured value would err by 18% and 0.05 eV (44%), so both miss our marks. It was noticed afterwards that one measured descent probably counts from a trap at the step's brink. Counted so, r²SCAN+rVV10's median error falls to 0.10 eV (85%), which still misses. Real steps have kinks, at which descent can be easier."], "members": [{"member": "a B step (with a triangular microfacet) of Ru(0001)", "note": "Its own record lists a doubt.", "PBEsol": 0.584, "r²SCAN+rVV10": 0.584, "RPBE": 0.498}, {"member": "an A step (with a square microfacet) of Ru(0001)", "note": "Its own record lists a doubt.", "PBEsol": 0.397, "r²SCAN+rVV10": 0.421, "RPBE": 0.328}], "agreement": {"margin": 0.02, "all methods": {"on_each_member's_sign": {"agree": 2, "disagree": 0}, "on_each_pair's_order": {"agree": 1, "disagree": 0}}, "r²SCAN+rVV10 against PBEsol": {"on_each_member's_sign": {"agree": 2, "disagree": 0}, "on_each_pair's_order": {"agree": 1, "disagree": 0}, "mean_difference": 0.012, "mean_absolute_difference_as_percent_of_the_mean_size": 2.4, "mean_absolute_difference_in_changes_between_members_as_percent_of_their_mean_size": 12.8}, "RPBE against PBEsol": {"on_each_member's_sign": {"agree": 2, "disagree": 0}, "on_each_pair's_order": {"agree": 1, "disagree": 0}, "mean_difference": -0.0775, "mean_absolute_difference_as_percent_of_the_mean_size": 15.8, "mean_absolute_difference_in_changes_between_members_as_percent_of_their_mean_size": 9.1}}}, {"quantity": "Ehrlich–Schwoebel barrier, by exchange, in eV", "methods_and_checks": ["Plane-wave PAW in the DFT code. Sites and paths were searched on a learned potential that was corrected to each member's first method, and were converged in every semilocal one, while any hybrid's values are single points. The steps lie only four to six rows apart, and wider terraces weren't tried. That, the slab's thinness and its k-mesh can each move a small value by a large part of itself. An Ehrlich–Schwoebel barrier is the descent's saddle less that of the terrace's hop. Against 5 measured barriers along steps, r²SCAN+rVV10's median error is 35% (0.27 eV), and against 10 measured Ehrlich–Schwoebel barriers it is 0.15 eV (120% of their mean size), with 0.68 eV the worst. PBEsol's are 39% and 136%, and RPBE's 30% and 98%. Always guessing the median measured value would err by 18% and 0.05 eV (44%), so both miss our marks. It was noticed afterwards that one measured descent probably counts from a trap at the step's brink. Counted so, r²SCAN+rVV10's median error falls to 0.10 eV (85%), which still misses. Real steps have kinks, at which descent can be easier."], "members": [{"member": "a B step (with a triangular microfacet) of Ru(0001)", "note": "Its own record lists a doubt.", "PBEsol": 0.656, "r²SCAN+rVV10": 0.551, "RPBE": 0.545}, {"member": "an A step (with a square microfacet) of Ru(0001)", "note": "Its own record lists a doubt.", "PBEsol": 0.642, "r²SCAN+rVV10": 0.579, "RPBE": 0.492}], "agreement": {"margin": 0.02, "all methods": {"on_each_member's_sign": {"agree": 2, "disagree": 0}, "on_each_pair's_order": {"agree": 0, "disagree": 1}}, "r²SCAN+rVV10 against PBEsol": {"on_each_member's_sign": {"agree": 2, "disagree": 0}, "on_each_pair's_order": {"agree": 0, "disagree": 0, "too_close_to_tell": 1}, "mean_difference": -0.084, "mean_absolute_difference_as_percent_of_the_mean_size": 12.9, "mean_absolute_difference_in_changes_between_members_as_percent_of_their_mean_size": null}, "RPBE against PBEsol": {"on_each_member's_sign": {"agree": 2, "disagree": 0}, "on_each_pair's_order": {"agree": 0, "disagree": 0, "too_close_to_tell": 1}, "mean_difference": -0.131, "mean_absolute_difference_as_percent_of_the_mean_size": 20.1, "mean_absolute_difference_in_changes_between_members_as_percent_of_their_mean_size": null}}}, {"quantity": "energy at the step's foot, from the terrace, in eV", "methods_and_checks": ["Plane-wave PAW in the DFT code. Sites and paths were searched on a learned potential that was corrected to each member's first method, and were converged in every semilocal one, while any hybrid's values are single points. The steps lie only four to six rows apart, and wider terraces weren't tried. That, the slab's thinness and its k-mesh can each move a small value by a large part of itself. It is negative where the step's foot binds the adatom more strongly than the terrace does. It wasn't checked against measurements."], "members": [{"member": "a B step (with a triangular microfacet) of Ru(0001)", "note": "Its own record lists a doubt.", "PBEsol": -0.801, "r²SCAN+rVV10": -0.755, "RPBE": -0.686}, {"member": "an A step (with a square microfacet) of Ru(0001)", "note": "Its own record lists a doubt.", "PBEsol": -1.212, "r²SCAN+rVV10": -1.195, "RPBE": -1.087}], "agreement": {"margin": 0.02, "all methods": {"on_each_member's_sign": {"agree": 2, "disagree": 0}, "on_each_pair's_order": {"agree": 1, "disagree": 0}}, "r²SCAN+rVV10 against PBEsol": {"on_each_member's_sign": {"agree": 2, "disagree": 0}, "on_each_pair's_order": {"agree": 1, "disagree": 0}, "mean_difference": 0.0315, "mean_absolute_difference_as_percent_of_the_mean_size": 3.1, "mean_absolute_difference_in_changes_between_members_as_percent_of_their_mean_size": 7.1}, "RPBE against PBEsol": {"on_each_member's_sign": {"agree": 2, "disagree": 0}, "on_each_pair's_order": {"agree": 1, "disagree": 0}, "mean_difference": 0.12, "mean_absolute_difference_as_percent_of_the_mean_size": 11.9, "mean_absolute_difference_in_changes_between_members_as_percent_of_their_mean_size": 2.4}}}, {"quantity": "adsorption energy at the step's foot, in eV", "methods_and_checks": ["Plane-wave PAW in the DFT code. Sites and paths were searched on a learned potential that was corrected to each member's first method, and were converged in every semilocal one, while any hybrid's values are single points. The steps lie only four to six rows apart, and wider terraces weren't tried. That, the slab's thinness and its k-mesh can each move a small value by a large part of itself. An adsorption energy is from the clean slab and the free atom, and is negative where the atom binds. Against 26 measured adsorption energies of metal atoms, nearly all on metals, r²SCAN+rVV10's median error is 26% (0.53 eV; always guessing the measured median gives 15%), and it binds too strongly in 21. That misses our mark of 10%."], "members": [{"member": "a B step (with a triangular microfacet) of Ru(0001)", "note": "Its own record lists a doubt.", "PBEsol": -5.266, "r²SCAN+rVV10": -5.218, "RPBE": -4.389}, {"member": "an A step (with a square microfacet) of Ru(0001)", "note": "Its own record lists a doubt.", "PBEsol": -5.625, "r²SCAN+rVV10": -5.61, "RPBE": -4.744}], "agreement": {"margin": 0.02, "all methods": {"on_each_member's_sign": {"agree": 2, "disagree": 0}, "on_each_pair's_order": {"agree": 1, "disagree": 0}}, "r²SCAN+rVV10 against PBEsol": {"on_each_member's_sign": {"agree": 2, "disagree": 0}, "on_each_pair's_order": {"agree": 1, "disagree": 0}, "mean_difference": 0.0315, "mean_absolute_difference_as_percent_of_the_mean_size": 0.6, "mean_absolute_difference_in_changes_between_members_as_percent_of_their_mean_size": 9.2}, "RPBE against PBEsol": {"on_each_member's_sign": {"agree": 2, "disagree": 0}, "on_each_pair's_order": {"agree": 1, "disagree": 0}, "mean_difference": 0.879, "mean_absolute_difference_as_percent_of_the_mean_size": 16.1, "mean_absolute_difference_in_changes_between_members_as_percent_of_their_mean_size": 1.1}}}]}